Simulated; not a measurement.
{"formula": "Na4CP2O7·2H2O", "space_group": "P-4", "property": "refractive index and optical absorption", "method": {"name": "r²SCAN+rVV10 by independent particles, moved to HSE06's gap, without excitons, local fields, phonons or spin–orbit coupling", "program": "dft", "known_error": "In our tests on 54 crystals with direct gaps over 1.2 eV, it missed the refractive index measured below the gap by 3% on average, while Abbe numbers were about a quarter too high, and absorption near the edge was often only half the measured."}, "notes": ["The onsets share the error of HSE06's gap. In our tests on 150 semiconductors to which it gave 1 to 4 eV, HSE06 missed the measured gap by 0.3 eV on average, and was up to about 1 eV too narrow in ionic ones.", "Coordinates of k are in the reciprocal axes of the conventional cell.", "The remaining notes are on the crystal's structure and ground state.", "The gap in r²SCAN+rVV10 is typically 20 to 30% too narrow, by our tests."], "values": {"refractive_index_at_long_wavelengths": 1.55, "electronic_permittivity": 2.41, "refractive_index_at_589_nm": 1.57, "refractive_index_at_589_nm_by_polarisation": {"across c": 1.55, "along c": 1.6}, "birefringence_at_long_wavelengths": 0.044, "birefringence_at_589_nm": 0.046, "abbe_number": 49, "onset_of_direct_absorption_at_1_per_μm_eV": 3.85, "onset_above_band_gap_eV": 0.07, "onset_of_direct_absorption_at_10_per_μm_eV": 5.8, "direct_absorption_at_589_nm_per_μm": 0, "efficiency_of_an_ideal_solar_cell_0.5_μm_thick_by_direct_absorption_percent": 0.1}, "structure": {"cell": {"a": 8.367, "c": 6.361}, "sites": [["Na", "4h", 0.0335, 0.3022, 0.1423], ["Na", "4h", 0.3176, 0.5739, 0.303], ["H", "4h", 0.071, 0.1823, 0.6994], ["H", "4h", 0.1495, 0.8243, 0.5018], ["C", "2g", 0, 0.5, 0.6437], ["P", "4h", 0.1699, 0.5924, 0.7929], ["O", "2g", 0, 0.5, 0.4499], ["O", "4h", 0.1111, 0.7672, 0.804], ["O", "4h", 0.158, 0.8198, 0.3494], ["O", "4h", 0.1749, 0.5137, 0.0073], ["O", "4h", 0.3195, 0.5726, 0.6631]], "relaxed_in": "r²SCAN+rVV10", "starting_structure": "a measured one from the Crystallography Open Database"}, "ground_state": {"method": "r²SCAN+rVV10", "program": "dft", "energy_above_hull_meV_per_atom": 146, "magnetic_order": "none"}, "notes_on_the_results": {"notes": ["Every transition is moved up by 1.26 eV, which makes the least direct gap 3.81 eV, as in HSE06. The band gap in HSE06 is 3.79 eV, and without phonons nothing is absorbed between the two.", "The transition across r²SCAN+rVV10's least direct gap, at a point near k = (0.5, 0.5, 0.19), is forbidden or nearly so: its Kane energy 2|p|²/m is under 0.01 eV. No transition at that point up to 3.0 eV higher has a mean Kane energy of 1 eV.", "Some polarisation reaches 1 per μm at 3.84 eV, and each has done so by 4.98 eV. But they don't all reach it at once until 5.51 eV. By axis, it is first reached at 4.97 eV across c and 3.84 eV along c.", "Up to 11 eV, the mean ε₂, smoothed by 0.1 eV, has 5 peaks, of which the lowest in energy and the most prominent are 1.7 at 5.9 eV, 0.68 at 6.8 eV, 1.4 at 8.2 eV and 1.8 at 9.6 eV."]}, "run_times": {"this_property": ["HSE06 single point with band energies (40 atoms, 36 k-points, bands at 6 k-points): 52 s on 16 vCPUs (AMD EPYC).", "r²SCAN+rVV10 single point with independent-particle optics (40 atoms, 54 k-points, 212 bands, k·p interpolation between the k-points): 34 s on 16 vCPUs (AMD EPYC).", "r²SCAN+rVV10 single point with independent-particle optics (40 atoms, 54 k-points, 1 k-point for the optics, 58 empty bands): 24 s on 16 vCPUs (AMD EPYC).", "Together these used 29 vCPU-minutes."]}}